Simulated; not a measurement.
{"formula": "Hf2ZrMo", "space_group": "P4/mmm", "property": "orbital make-up of the electronic states", "method": {"name": "r²SCAN, with Löwdin's projections of the states", "program": "our DFT code", "known_error": "In our tests on 61 crystals, our DFT code and VASP agreed within 0.05 eV on a centre and 1 point on a share nine times in ten, but another choice of orbitals often changes a share by 10 to 60% of itself, and typically moves a centre by 0.1 eV, or by 0.3 for an early metal's d and 0.7 for a metal's p."}, "notes": ["Our DFT code projects the states on free atoms' orbitals, made orthogonal by Löwdin's method, and our own script averages over energy, so counts and shares are approximate.", "A shell's centre is the mean energy of the middle 80% of its filled states, over all its element's atoms, and its marks are the means around their 10% and 90% points. Its count includes its share of the bonds, so a formally empty shell has one too.", "Energies are from the Fermi level, and states are counted down to −17 eV. A shell may have gaps between its marks, so its centre is a mean and needn't be a level. Weight in a distant band can pull a mark far out, and the centre too.", "Densities of states are of both spins, and are converged to about 5%, except beside narrow peaks and in dips. Those at the Fermi level are averaged over about 0.1 eV, so beside a steep edge they take in its tail.", "The rest of the states lies in shells that aren't named, such as most elements' outer s, or in no orbital, as between the atoms. Most metals' empty p shells aren't projected on, so their neighbours' counts and shares take in part of that weight.", "These states are calculated without spin–orbit coupling, which would split Hf 5d."], "structure": {"cell": {"a": 3.357, "c": 7.301}, "sites": [["Hf", "2g", 0, 0, 0.2871], ["Zr", "1c", 0.5, 0.5, 0], ["Mo", "1d", 0.5, 0.5, 0.5]], "relaxed_in": "r²SCAN", "starting_structure": "a calculated one from the Alexandria database"}, "values": {"filled_shells": {"Hf 5d": {"electrons_per_atom": 3.0, "centre_eV": -1.59, "lower_mark_eV": -3.2, "upper_mark_eV": -0.3}, "Zr 4d": {"electrons_per_atom": 3.1, "centre_eV": -1.22, "lower_mark_eV": -3.0, "upper_mark_eV": -0.2}, "Mo 4d": {"electrons_per_atom": 5.4, "centre_eV": -1.62, "lower_mark_eV": -3.3, "upper_mark_eV": -0.4}}, "states_at_the_fermi_level_per_eV_per_atom": 1.49, "mean_states_per_eV_per_atom_in_ranges_from_the_fermi_level": {"−1.5 to 0 eV": 1.48, "−0.3 to 0 eV": 1.53, "0 to 0.3 eV": 1.33, "0 to 1.5 eV": 0.85}, "shares_at_the_fermi_level_percent": {"Hf 5d": 31, "Zr 4d": 30, "Mo 4d": 26, "the rest": 13}, "states_at_the_fermi_level_per_eV_per_atom_of_its_element": {"Hf 5d": 0.93, "Zr 4d": 1.77, "Mo 4d": 1.57}}, "ground_state": {"method": "r²SCAN", "program": "our DFT code", "energy_above_hull_meV_per_atom": 99, "magnetic_order": "none"}, "notes_on_the_results": {"notes": ["Within 1.5 eV of the Fermi level the density of states, per eV and atom and averaged over about 0.1 eV, is highest (1.88) at −1.25 eV. It stays above half of that from −1.53 to +0.42 eV, which reaches beyond those 1.5 eV. Within 1.5 eV of the Fermi level it is lowest (0.46) at +1.40 eV."]}, "run_times": {"this_property": ["Our DFT code, r²SCAN single point with density of states (4 atoms, 605 k-points, 3,600-point k-mesh for the density of states): 33 s on 4 vCPUs (Intel Xeon)."]}}